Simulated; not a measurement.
{"formula": "Se3S2", "space_group": "Cc", "property": "Pockels effect", "method": {"name": "r²SCAN perturbation theory for χ⁽²⁾, the Raman tensors and the Born charges, and r²SCAN+rVV10 finite displacements for the vibrations at Γ, in a clamped cell at 0 K and at low optical frequency", "program": "The DFT code, with our own scripts for combining those by Veithen, Gonze and Ghosez's formula", "known_error": "In our tests on ten bulk crystals with gaps over 1.5 eV in r²SCAN, a main entry was typically 16% from the measured one and 0.6 to 1.3 times it, but three or four times off against films of AlN and GaN, and other entries were rougher."}, "notes": ["r is in Voigt's notation, with x along a, y along b and z normal to both. Symmetry gives the entries that aren't listed, and all change sign in the inverted crystal.", "Each largest value is over all polarisations of the light and directions of the field. The field's sense, which isn't given, is the one that makes r positive, and its parts' signs follow that.", "A field E changes the refractive index n by −n³rE/2.", "The electrons' and the ions' parts are given for the six largest entries only.", "The remaining notes are on the crystal's structure and ground state.", "The gap in r²SCAN+rVV10 is typically 20 to 30% too narrow, by our tests."], "caution": "The crystal's structure or ground state is in some doubt; see the notes after the results.", "structure": {"cell": {"a": 8.909, "b": 13.42, "c": 5.981, "beta": 114.75}, "sites": [["Se", "4a", 0, 0.0622, 0], ["Se", "4a", 0.1406, 0.3355, 0.477], ["Se", "4a", 0.368, 0.1548, 0.9423], ["S", "4a", 0.2218, 0.179, 0.5437], ["S", "4a", 0.3651, 0.4371, 0.1092]], "relaxed_in": "r²SCAN+rVV10", "starting_structure": "a calculated one from the Open Quantum Materials Database"}, "values": {"largest_r_pm_per_V": 5.68, "largest_n3r_pm_per_V": 80.8, "largest_n3r_over_the_permittivity_along_the_field_pm_per_V": 12.6, "of_the_largest_r": {"light_polarised": "along a", "field": "at θ = 78° from z and φ = 0° from x", "electrons_part_pm_per_V": 4.03, "ions_part_pm_per_V": 1.65, "clamped_permittivity_along_the_field": 6.72, "vibrations_that_give_most": [{"frequency_cm-1": 240, "part_pm_per_V": 1.01, "kinetic_energy": "99% on Se"}, {"frequency_cm-1": 31, "part_pm_per_V": 0.49, "kinetic_energy": "70% on Se and 30% on S"}, {"frequency_cm-1": 39, "part_pm_per_V": 0.35, "kinetic_energy": "75% on Se and 25% on S"}]}, "of_the_largest_n3r_over_the_permittivity": {"light_polarised": "at θ = 83° from z and φ = 13° from x", "field": "at θ = 88° from z and φ = −146° from x", "refractive_index": 2.412, "r_pm_per_V": 5.07, "electrons_part_pm_per_V": 3.36, "ions_part_pm_per_V": 1.71, "clamped_permittivity_along_the_field": 5.66, "vibrations_that_give_most": [{"frequency_cm-1": 240, "part_pm_per_V": 0.8, "kinetic_energy": "99% on Se"}, {"frequency_cm-1": 31, "part_pm_per_V": 0.35, "kinetic_energy": "70% on Se and 30% on S"}]}, "r_pm_per_V": {"r11": -5.55, "r62": -2.91, "r21": -2.05, "r31": 1.43, "r13": -1.18, "r53": 1.14, "r33": 0.97, "r23": -0.68, "r42": -0.54, "r51": -0.02}, "electrons_parts_pm_per_V": {"r11": -3.89, "r62": -0.86, "r21": -1.32, "r31": 1.3, "r13": -1.07, "r53": 1.23}, "ions_parts_pm_per_V": {"r11": -1.66, "r62": -2.05, "r21": -0.73, "r31": 0.13, "r13": -0.11, "r53": -0.09}, "refractive_indices_for_light_polarised": {"along b": 1.994, "at θ = 51° from z and φ = 180° from x": 2.344, "at θ = 39° from z and φ = 0° from x": 2.548}}, "ground_state": {"method": "r²SCAN+rVV10", "program": "dft", "energy_above_hull_meV_per_atom": 121, "magnetic_order": "none"}, "notes_on_the_results": {"notes": ["The electrons' response keeps r²SCAN's own gap, which is about 1.9 eV on its k-mesh, though a mesh can miss the band edges. The cell is clamped, as above its acoustic resonances, so the part that a piezoelectric strain adds is left out.", "The product n³r is largest for about the same light and field as r.", "The remaining notes are on the crystal's structure and ground state.", "The crystal's relaxation moved far from the starting structure."]}, "run_times": {"this_property": ["r²SCAN DFPT Raman tensors and χ⁽²⁾ with their ground state (10 atoms, 36 k-points, 96-point k-mesh for the density and further k-points of its own for the field's response): 3.4 min on 16 vCPUs (AMD EPYC).", "r²SCAN+rVV10 finite-difference Γ-point phonons with their ground state (10 atoms, 54 k-points): 84 s on 16 vCPUs (AMD EPYC).", "r²SCAN DFPT permittivity and Born charges with their ground state (10 atoms, 54 k-points, further k-points of its own for the field's response): 38 s on 16 vCPUs (AMD EPYC).", "Together these used 87 vCPU-minutes."]}}